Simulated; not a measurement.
{"formula": "Rb2ZnNp3O12", "space_group": "C2/m", "property": "orbital make-up of the electronic states", "method": {"name": "r²SCAN+U (U = 1 eV on Np), with Löwdin's projections of the states", "program": "dft", "known_error": "We haven't tested it with a U on an f shell, and without a U another choice of orbitals often changes a share by 10 to 60% of itself, and typically moves a centre by 0.1 eV, or by 0.3 for an early metal's d and 0.7 for a metal's p."}, "notes": ["The DFT code projects the states on free atoms' orbitals, made orthogonal by Löwdin's method, and our own script averages over energy, so counts and shares are approximate.", "A shell's centre is the mean energy of the middle 80% of its filled states, over all its element's atoms, and its marks are the means around their 10% and 90% points. Its count includes its share of the bonds, so a formally empty shell has one too.", "What a shell has below the lowest energy that is counted, as in the 2s bands of N, O and F, is left out, so its count can be short.", "In our tests against measurement (in arXiv:1505.05245 and arXiv:2007.11150), r²SCAN put the d states of Zn and Cd 1.6 to 3.2 eV too high.", "Energies are from the valence-band top, and states are counted down to −12 eV, or −17 for Rb 4p and Zn 3d. A shell may have gaps between its marks, so its centre is a mean and needn't be a level. Weight in a distant band can pull a mark far out, and the centre too.", "The U lowers the filled states of the shell that it acts on and raises the empty ones, so these figures depend on its size.", "In reality the 5f states of Np are much changed by spin–orbit coupling and by correlation, which are left out, so their figures are only a rough guide.", "The shares of the highest filled and the lowest empty state are means over any states that are degenerate with them. Those within 0.3 eV can differ, since a flatter band nearby can outweigh that state.", "The rest of the states lies in shells that aren't named, such as most elements' outer s, or in no orbital, as between the atoms. Most metals' empty p shells aren't projected on, so their neighbours' counts and shares take in part of that weight.", "The d shell of Np is wide enough to take in part of the neighbours' states, so its weight in the filled states can be too high.", "These states are calculated without spin–orbit coupling, which would split Rb 4p.", "The remaining notes are on the crystal's structure and ground state.", "The ground state's moments on neptunium are the spins alone, without the orbital moments that spin–orbit coupling brings. The real moments on neptunium, and their order, may be quite different, or they may vanish.", "With spin–orbit coupling a gap in r²SCAN+U is usually too narrow, so it needn't be nearer the real one than the gap without.", "r²SCAN+U can choose the wrong magnetic order, or give one to a crystal that really has none.", "With a U, an order of the f orbitals can distort a crystal far more than it really does."], "caution": "The crystal's structure or ground state is in some doubt; see the notes after the results.", "structure": {"cell": {"a": 12.498, "b": 7.925, "c": 7.311, "beta": 120.55}, "sites": [["Rb", "4i", 0.3637, 0, 0.6055], ["Zn", "2a", 0, 0, 0], ["Np", "2c", 0, 0, 0.5], ["Np", "4e", 0.25, 0.25, 0], ["O", "4i", 0.0631, 0, 0.3174], ["O", "4i", 0.3188, 0, 0.0628], ["O", "8j", 0.1279, 0.19, 0.0617], ["O", "8j", 0.1316, 0.198, 0.6831]], "relaxed_in": "r²SCAN+U (U = 1 eV on Np)", "starting_structure": "a calculated one from the Alexandria database"}, "values": {"filled_shells": {"Rb 4p": {"electrons_per_atom": 6.0, "centre_eV": -9.56, "lower_mark_eV": -9.6, "upper_mark_eV": -9.5}, "Zn 3d": {"electrons_per_atom": 9.9, "centre_eV": -4.51, "lower_mark_eV": -5.4, "upper_mark_eV": -2.2}, "Np 6d": {"electrons_per_atom": 1.7, "centre_eV": -3.39, "lower_mark_eV": -4.8, "upper_mark_eV": -2.0}, "Np 5f": {"electrons_per_atom": 3.5, "centre_eV": -1.92, "lower_mark_eV": -3.4, "upper_mark_eV": -0.3}, "O 2p": {"electrons_per_atom": 4.5, "centre_eV": -2.31, "lower_mark_eV": -4.3, "upper_mark_eV": -0.5}}, "shares_within_0.3_eV_of_the_valence_band_top_percent": {"O 2p": 57, "Np 5f": 36, "Zn 3d": 1, "the rest": 6}, "shares_within_0.3_eV_of_the_conduction_band_bottom_percent": {"Np 5f": 98, "O 2p": 2}, "shares_of_the_highest_filled_state_percent": {"O 2p": 71, "Np 5f": 19, "the rest": 10}, "shares_of_the_lowest_empty_state_percent": {"Np 5f": 99}, "other_spins_edge_below_the_valence_band_top_eV": 0.08, "other_spins_edge_above_the_conduction_band_bottom_eV": 0.01, "top_and_bottom_have_opposite_spins": false}, "ground_state": {"method": "r²SCAN+U", "program": "dft", "energy_above_hull_meV_per_atom": 62, "magnetic_order": "ferromagnetic", "kind_of_order_is_decided_in_this_method": false}, "notes_on_the_results": {"notes": ["The highest energy at which Rb 4p holds most of the states is −9.49 eV, and the next band begins 3.75 eV above that.", "The remaining notes are on the crystal's structure and ground state.", "The crystal's relaxation began in space group R-3m with 18 atoms in the primitive cell, and didn't keep that symmetry.", "The magnetic order is undecided, since the lowest states are too close to rank with confidence. The spins lie 7.3 Å or more apart and hardly couple, so they would be paramagnetic at all but the lowest temperatures.", "The electrons with a U may settle in several states, and this is the lowest that a search found in this cell."]}, "run_times": {"this_property": ["r²SCAN+U single point with density of states (18 atoms, 4×4×4 k-mesh, 9×9×9 k-mesh for the density of states, spin-polarised): 4.2 min on 16 vCPUs (Intel Xeon)."]}}